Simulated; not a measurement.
{"formula": "CsK5Ru2O9", "space_group": "Pnma", "property": "band gap", "method": {"name": "HSE06, without phonons or spin–orbit coupling", "program": "dft", "known_error": "In our one test on a magnet of a 4d or 5d metal HSE06's gap was about 2 eV wider than the measured one, and in 44 magnetic insulators of 3d metals it missed by 0.7 eV on average."}, "notes": ["Coordinates of k are in the reciprocal axes of the conventional cell.", "The remaining notes are on the crystal's structure and ground state.", "r²SCAN can choose the wrong magnetic order, or give one to a crystal that really has none."], "caution": "The crystal's structure or ground state is in some doubt; see the notes after the results.", "values": {"band_gap_eV": 2.06, "gap_type": "direct", "valence_top_at": "zone-boundary point k = (0, 0.5, 0)", "conduction_bottom_at": "zone-boundary point k = (0, 0.5, 0)", "least_direct_gap_eV": 2.06}, "structure": {"cell": {"a": 17.025, "b": 8.223, "c": 9.077}, "sites": [["Cs", "4c", 0.2277, 0.25, 0.2436], ["K", "4c", 0.4784, 0.25, 0.7469], ["K", "8d", 0.0998, 0.0036, 0.5343], ["K", "8d", 0.1026, 0.5128, 0.9785], ["Ru", "4c", 0.0069, 0.25, 0.2517], ["Ru", "4c", 0.2457, 0.25, 0.8002], ["O", "4c", 0.0026, 0.25, 0.4657], ["O", "4c", 0.0102, 0.25, 0.038], ["O", "4c", 0.1469, 0.25, 0.736], ["O", "4c", 0.3144, 0.25, 0.6558], ["O", "4c", 0.4002, 0.25, 0.2538], ["O", "8d", 0.0596, 0.0599, 0.2551], ["O", "8d", 0.2439, 0.5777, 0.4176]], "relaxed_in": "r²SCAN", "starting_structure": "a calculated one from the Materials Project"}, "ground_state": {"method": "r²SCAN", "program": "dft", "energy_above_hull_meV_per_atom": 0, "band_gap_eV": 0.73, "magnetic_order": "antiferromagnetic", "kind_of_order_is_decided_in_this_method": false}, "notes_on_the_results": {"notes": ["The valence bands are as high at the zone-boundary point k = (0, 0, 0.5), to within 0.01 eV.", "The conduction bands are as low at Γ, to within 0.01 eV.", "The remaining notes are on the crystal's structure and ground state.", "The magnetic order is undecided, since the lowest states are too close to rank with confidence.", "The ground state leaves out spin–orbit coupling, which is strong on Ru, and can change or remove the moments, and with them the order and any gap."]}, "run_times": {"this_property": ["HSE06 single point with band energies (68 atoms, 4 k-points, bands at 2 k-points, spin-polarised): 2.9 min on 32 vCPUs (Intel Xeon)."]}}